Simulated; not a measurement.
{"formula": "Mg2ZnTe3", "space_group": "Cc", "property": "effective masses", "method": {"name": "r²SCAN+rVV10 without spin–orbit coupling or phonons, as the bare bands' conductivity masses, averaged over each edge's carriers at 300 K", "program": "The DFT code and BoltzTraP2 26.3.1", "known_error": "In our tests against HSE06 with spin–orbit coupling, r²SCAN's mean masses were 8% off for the electrons of 12 semiconductors and 13% off for the holes of nine, which were mostly too light."}, "notes": ["A carrier's mass is the harmonic mean over directions.", "The distance to the next band is the least at one k-point, among the states within 0.1 eV of the edge.", "Spin–orbit coupling on its heavy atoms can change the masses markedly.", "The remaining notes are on the crystal's structure and ground state.", "The gap in r²SCAN+rVV10 is typically 20 to 30% too narrow, by our tests.", "With spin–orbit coupling a gap in r²SCAN+rVV10 is usually too narrow, so it needn't be nearer the real one than the gap without."], "structure": {"cell": {"a": 7.737, "b": 13.444, "c": 7.714, "beta": 109.17}, "sites": [["Mg", "4a", 0, 0.0841, 0], ["Mg", "4a", 0.0006, 0.253, 0.5006], ["Zn", "4a", 0.0012, 0.4199, 0.0014], ["Te", "4a", 0.3633, 0.4159, 0.1189], ["Te", "4a", 0.3799, 0.2421, 0.6199], ["Te", "4a", 0.3824, 0.077, 0.1364]], "relaxed_in": "r²SCAN+rVV10", "starting_structure": "a calculated one from the Alexandria database"}, "values": {"electron_mass_mₑ": 0.19, "electron_masses_by_direction_mₑ": {"at 34° from the normal to the ab plane": 0.18, "at 34° from a": 0.19, "along b": 0.19}, "electron_density_of_states_mass_mₑ": 0.18, "effective_density_of_conduction_states_at_300_K_per_cm3": 1.9e+18, "conduction_bottom_at": "Γ", "distance_to_the_next_conduction_band_eV": 0.38, "hole_mass_mₑ": 0.78, "hole_masses_by_direction_mₑ": {"at 6° from the normal to the ab plane": 0.61, "along b": 0.86, "at 6° from a": 0.97}, "hole_density_of_states_mass_mₑ": 1.9, "effective_density_of_valence_states_at_300_K_per_cm3": 6.6e+19, "valence_top_at": "Γ", "distance_to_the_next_valence_band_eV": 0.0}, "ground_state": {"method": "r²SCAN+rVV10", "program": "dft", "energy_above_hull_meV_per_atom": 14, "magnetic_order": "none"}, "run_times": {"this_property": ["r²SCAN+rVV10 single point with band energies, 6 runs (12 atoms, 3×3×3 k-mesh): from 11 s (bands at 46 k-points) to 35 s (bands at 260 k-points) on 16 vCPUs (AMD EPYC), summing to 2.5 min.", "BoltzTraP2, band interpolation and Boltzmann transport (12 atoms, 6 bands, 825 irreducible k-points): 25 s on 4 vCPUs (Intel Xeon).", "Together these used 42 vCPU-minutes."]}}